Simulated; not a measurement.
{"formula": "Tl2Pb2Ge2O7", "space_group": "P-3m1", "property": "band gap", "method": {"name": "HSE06, without phonons or spin–orbit coupling, but for the values that name the coupling", "program": "dft", "known_error": "In our tests on 150 semiconductors to which it gave 1 to 4 eV, HSE06 missed the measured gap by 0.3 eV on average, and was up to about 1 eV too narrow in ionic ones."}, "notes": ["HSE06's band edges were sought on its k-mesh, at points where the ground state's bands lie at or near their edges, and where its own levels pointed to a narrower gap. So a place that symmetry doesn't fix is usually taken from those bands, and is only rough.", "The change that spin–orbit coupling makes to the gap is from HSE06 made self-consistent with it.", "In our tests on 16 gaps under 4 eV, HSE06 with the coupling was 0.2 eV narrower than measured on average, and it can be 1 eV narrower in an ionic crystal.", "Coordinates of k are in the reciprocal axes of the conventional cell."], "structure": {"cell": {"a": 5.865, "c": 7.96}, "sites": [["Tl", "2d", "1/3", "2/3", 0.4165], ["Pb", "2d", "1/3", "2/3", 0.8827], ["Ge", "2c", 0, 0, 0.2235], ["O", "1a", 0, 0, 0], ["O", "6i", 0.1638, 0.8362, 0.71]], "relaxed_in": "r²SCAN", "starting_structure": "a calculated one, made by putting other elements into a structure from the Materials Project or the Crystallography Open Database and relaxing it with the learned potential PET-OMat"}, "values": {"band_gap_eV": 3.53, "gap_type": "indirect", "valence_top_at": "M", "conduction_bottom_at": "K", "least_direct_gap_eV": 3.59, "least_direct_gap_at": "near k = (0.32, 0.32, 0)", "band_gap_with_spin_orbit_eV": 3.46, "least_direct_gap_with_spin_orbit_eV": 3.52}, "ground_state": {"method": "r²SCAN", "program": "dft", "energy_above_hull_meV_per_atom": 17, "band_gap_eV": 2.93, "band_gap_with_spin_orbit_eV": 2.86, "magnetic_order": "none"}, "notes_on_the_results": {"notes": ["The remaining notes are on the crystal's structure and ground state.", "The crystal's relaxation began in space group P-3 with 13 atoms in the primitive cell, and ended within 0.03 Å of the higher symmetry of space group P-3m1."]}, "run_times": {"this_property": ["HSE06 single point with band energies, 2 runs (13 atoms): 15 s (18 k-points, bands at 2 k-points) and 18 s (48 k-points, bands at 3 k-points) on 16 vCPUs (Intel Xeon).", "HSE06+SOC single point with band energies (13 atoms, 18 k-points, bands at 2 k-points): 2.0 min on 16 vCPUs (Intel Xeon).", "Together these used 41 vCPU-minutes."]}}